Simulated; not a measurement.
{"material": "amorphous SiO₂/largely crystalline HfO₂ with an oxide layer of 50% Eu and 50% Lu, at 10.9×10¹⁴ cations/cm²", "family": "thinner and thicker dipole layers between amorphous silica and largely crystalline hafnia", "design": {"dopant": "Eu", "codopant": "Lu", "share": 50, "cations": 12}, "added_cations_1e14_per_cm2": {"Eu": 5.44, "Lu": 5.44}, "method": "Learned potentials made this structure. NEP89 quenched the two films, and PET-MAD relaxed them, and then, with every mass set to 25 u, melted the middle of the stack at 5000 K, held it at 3200 K for 4.5 ps, cooled it to 1400 K in 9 ps and then to 100 K, and relaxed it. r²SCAN in VASP at 420 eV (PAW, Γ point, dipole correction) then relaxed it for up to 12 steps, towards 0.12 eV/Å. Atoms tagged 0 stayed where the potentials put them, and those tagged 2 moved as one body. A threshold shift is the vacuum step of a blank, which is the same stack with a layer of HfO₂, less this stack's. The learned potential is poor for open 4f shells, so it melted Y in place of Eu, and only the DFT relaxation tells the two apart. There Eu is trivalent, with its 4f electrons held in the core, so their levels are left out of the gap. Our DFT code has no PAW file of Eu, Gd or Yb with 4f in the core, so VASP calculated these cells. The undoped ones are our DFT code's. The blank's layer has as many cations as this one. What HSE06 adds to the blank is taken from a blank with eight. No cell was tested for whether bonds still join the silica to the hafnia.", "check_against_measurements": "At this dose the method failed its check. With La, Al and Y, mean shifts from the blank were 0.37 V off, where predicting no shift gives 0.29, though the three came out in the measured order. From the stack with no layer, which wasn't the check's zero, they were 0.20 V off. The measured values were interpolated or scaled from other doses, and the other elements and quantities are unchecked at this one. No measured shift was compared for Eu. No measured shift was compared for Lu.", "limits": "There is no silicon channel, gate metal or fixed charge, and the layer was put at the interface by hand. The potentials have no explicit long-range electrostatics. PET-MAD's energies favour large dipoles more than r²SCAN's do, so it probably exaggerates differences between layers. The slab's free faces can set its gap. The melt's height is fixed by an assumed volume for each oxide, which the added thickness mostly repeats.", "note": "This is one small glass. Its step scatters from glass to glass by 0.6 to 1.2 V, depending on the layer, so only the mean of many is a prediction. A state's shares are of its weight inside VASP's PAW spheres, and another division would give other shares.", "zero_of_the_shifts": "The blank only adds HfO₂ to HfO₂, which should shift nothing, yet its vacuum step lies 0.41 ± 0.05 V from that of the stack with no layer, for an unknown cause. So the zero of these shifts is unsure by about that much, and those from the blank were mostly more negative than the measured ones.", "threshold_shift_of_all_cells_V": {"mean": -0.545, "standard_error": 0.083, "cells": 128, "mean_from_the_stack_with_no_layer": -0.135}, "r2SCAN": {"vacuum_step_hafnia_less_silica_eV": -1.098, "slab_gap_eV": 3.918, "highest_filled_state_shares": {"O": 0.91, "Si": 0.0, "Hf": 0.08, "Lu": 0.0, "Eu": 0.01}, "lowest_empty_state_shares": {"O": 0.24, "Si": 0.02, "Hf": 0.13, "Lu": 0.29, "Eu": 0.31}, "threshold_shift_V": -0.188, "largest_force_left_eV_per_angstrom": 0.61, "dopants": {"Eu": {"effective_coordination_number": 5.39, "oxygen_bond_angstrom": 2.273, "share_of_its_oxygens_on_Si": 0.19, "share_of_its_oxygens_on_Hf": 0.77}, "Lu": {"effective_coordination_number": 4.66, "oxygen_bond_angstrom": 2.142, "share_of_its_oxygens_on_Si": 0.4, "share_of_its_oxygens_on_Hf": 0.56}}, "Si_O_Si_bridges": 43, "oxygens_on_one_Si": 11, "O_O_bonds": 0}, "structure_from_the_learned_potentials": {"cell_angstrom": [10.5, 10.5, 31.0], "elements": "O O Si Si Si Si O Si O O O Si O O O O O O O O Si Si Si Si O O O O O O O Si O O O O O O Si O Si O O O Si Si Si Si O O Si Si Si O O O Si O O O O O O Si Si Si O O O O O O Hf O O O Hf O Hf O O Hf Hf O Hf O O O O Hf O Hf Hf O O O O O O O O O O O O O O O O Hf O O Hf Hf O Hf O O O O Hf Hf Hf O Hf Hf Hf Hf O O O O O O Hf O O O O Hf Hf O O Hf O Lu Eu Lu O O O O O O Eu O O Eu O O O Eu Eu O Lu Lu O O Lu Lu O O Eu O", "tags": "010000111110011101010010010000100010011011011011111011111011000100110000112111222221222122211122112221212111111212222112121212211211222112112121111111111111111111111111111111", "positions_angstrom": [[1.488, 1.186, 7.168], [3.432, 1.291, 10.217], [5.208, 3.607, 6.512], [2.001, 6.512, 8.733], [0.108, 1.765, 7.863], [2.524, 10.424, 6.942], [0.885, 4.312, 16.789], [7.395, 1.88, 11.922], [0.274, 10.173, 15.269], [3.554, 7.793, 15.213], [8.137, 0.929, 13.025], [10.142, 4.735, 8.162], [2.964, 9.984, 8.461], [10.317, 8.784, 10.092], [4.819, 9.592, 10.421], [7.87, 3.213, 20.386], [0.076, 7.246, 5.369], [8.612, 8.097, 13.03], [6.92, 10.474, 6.381], [6.217, 9.341, 12.783], [5.449, 0.636, 6.715], [6.545, 5.991, 6.654], [10.281, 3.506, 17.684], [3.738, 6.014, 6.377], [5.057, 3.62, 8.129], [6.64, 4.308, 10.456], [7.717, 6.801, 5.898], [5.443, 2.107, 6.035], [2.614, 6.814, 5.544], [1.752, 9.341, 6.01], [2.02, 7.13, 10.24], [5.653, 4.68, 9.192], [9.348, 0.839, 7.353], [1.266, 7.563, 7.737], [8.231, 9.876, 11.252], [9.539, 5.99, 7.342], [3.376, 6.123, 7.962], [4.357, 5.148, 10.059], [8.74, 6.923, 11.861], [9.103, 8.836, 6.483], [5.286, 10.249, 11.834], [0.139, 1.912, 9.483], [10.342, 3.314, 7.382], [10.458, 3.406, 11.726], [0.926, 2.958, 12.955], [9.23, 7.217, 6.298], [3.292, 1.58, 11.824], [7.858, 9.642, 12.901], [4.04, 2.948, 12.109], [9.312, 4.274, 9.488], [9.72, 2.956, 10.359], [4.172, 0.146, 9.34], [6.7, 4.665, 12.047], [10.319, 6.652, 11.625], [8.103, 7.463, 10.454], [1.455, 8.553, 12.376], [0.793, 7.872, 11.092], [7.96, 9.428, 8.578], [1.969, 4.133, 13.408], [8.363, 2.17, 10.684], [6.523, 4.466, 6.086], [3.907, 4.44, 5.949], [3.986, 0.092, 6.195], [8.655, 8.944, 10.002], [1.427, 7.761, 6.12], [8.323, 10.082, 7.151], [7.965, 5.624, 12.37], [7.046, 3.235, 12.753], [5.176, 6.732, 6.187], [1.083, 5.178, 8.773], [6.45, 5.825, 8.304], [5.37, 0.556, 8.334], [5.649, 9.608, 20.122], [0.219, 6.122, 19.723], [7.462, 4.257, 23.809], [7.283, 8.441, 19.86], [3.884, 1.003, 17.669], [9.274, 5.457, 21.917], [7.462, 8.038, 25.188], [0.467, 6.791, 23.607], [3.962, 4.263, 23.819], [5.713, 5.374, 24.092], [3.96, 8.041, 25.194], [7.209, 2.015, 15.941], [5.712, 0.13, 24.101], [0.462, 4.262, 23.818], [9.212, 1.492, 25.581], [3.724, 3.324, 20.26], [2.211, 1.497, 25.588], [3.962, 2.793, 25.212], [5.712, 1.494, 25.578], [0.467, 6.923, 21.579], [7.367, 7.098, 21.455], [8.767, 7.263, 17.001], [2.212, 9.189, 25.625], [2.212, 3.942, 25.631], [4.013, 0.635, 19.805], [8.934, 10.047, 17.138], [9.208, 3.937, 25.63], [0.465, 9.516, 23.808], [3.954, 1.544, 23.625], [5.648, 8.186, 21.732], [2.21, 6.747, 25.572], [5.416, 9.889, 17.931], [7.46, 1.539, 23.623], [5.565, 2.078, 18.066], [7.307, 0.532, 19.774], [4.244, 5.828, 19.939], [2.074, 8.101, 21.533], [5.625, 4.338, 20.251], [6.87, 4.984, 15.796], [3.95, 6.792, 23.608], [5.726, 3.318, 16.442], [0.464, 8.039, 25.193], [5.714, 9.185, 25.62], [2.212, 0.135, 24.106], [7.462, 9.512, 23.802], [9.263, 8.031, 21.539], [3.996, 8.439, 19.829], [3.96, 9.516, 23.809], [7.229, 5.961, 17.506], [0.462, 2.792, 25.213], [4.003, 1.754, 21.513], [9.213, 6.742, 25.56], [7.383, 1.642, 21.525], [9.212, 5.373, 24.092], [2.212, 5.379, 24.097], [3.939, 7.062, 21.471], [2.402, 0.565, 21.944], [5.715, 3.939, 25.631], [4.184, 1.963, 15.877], [0.258, 3.46, 19.271], [5.71, 6.745, 25.559], [0.464, 1.544, 23.626], [7.462, 2.79, 25.209], [5.964, 4.488, 18.2], [8.975, 0.443, 21.916], [9.211, 9.182, 25.618], [9.759, 2.131, 17.076], [9.179, 4.636, 20.076], [9.214, 0.129, 24.102], [2.162, 5.571, 21.794], [7.46, 6.786, 23.605], [9.271, 8.712, 15.684], [9.091, 4.67, 17.887], [2.45, 3.309, 15.56], [2.281, 4.841, 19.591], [1.859, 8.775, 14.391], [3.937, 0.261, 12.605], [5.797, 7.147, 16.9], [2.129, 2.016, 17.478], [2.348, 6.482, 18.05], [1.766, 1.663, 12.38], [5.73, 2.894, 21.712], [0.64, 0.368, 17.385], [0.478, 7.582, 15.469], [5.806, 5.627, 21.911], [3.862, 7.962, 17.522], [6.081, 1.11, 11.423], [5.404, 5.388, 12.771], [5.669, 0.359, 21.855], [0.358, 6.394, 17.308], [5.185, 6.291, 14.923], [4.145, 4.579, 15.698], [9.019, 9.692, 20.243], [9.019, 1.366, 15.003], [8.008, 9.772, 14.597], [0.195, 2.524, 14.325], [7.115, 0.639, 17.62], [3.524, 4.871, 11.879], [2.638, 9.839, 17.568], [7.496, 5.821, 19.796], [2.248, 9.807, 20.231], [0.341, 9.927, 19.308]]}, "structure_after_r2SCAN": {"cell_angstrom": [10.5, 10.5, 31.0], "elements": "O O Si Si Si Si O Si O O O Si O O O O O O O O Si Si Si Si O O O O O O O Si O O O O O O Si O Si O O O Si Si Si Si O O Si Si Si O O O Si O O O O O O Si Si Si O O O O O O Hf O O O Hf O Hf O O Hf Hf O Hf O O O O Hf O Hf Hf O O O O O O O O O O O O O O O O Hf O O Hf Hf O Hf O O O O Hf Hf Hf O Hf Hf Hf Hf O O O O O O Hf O O O O Hf Hf O O Hf O Lu Eu Lu O O O O O O Eu O O Eu O O O Eu Eu O Lu Lu O O Lu Lu O O Eu O", "tags": "010000111110011101010010010000100010011011011011111011111011000100110000112111222221222122211122112221212111111212222112121212211211222112112121111111111111111111111111111111", "positions_angstrom": [[1.488, 1.186, 7.168], [3.46, 1.315, 10.204], [5.208, 3.607, 6.512], [2.001, 6.512, 8.733], [0.108, 1.765, 7.863], [2.524, 10.424, 6.942], [0.987, 4.369, 16.686], [7.393, 1.862, 11.85], [0.249, 10.308, 15.037], [3.621, 7.944, 14.96], [8.164, 0.92, 12.931], [10.142, 4.735, 8.162], [2.964, 9.984, 8.461], [10.326, 8.784, 10.025], [4.774, 9.568, 10.419], [7.909, 3.324, 20.184], [0.076, 7.246, 5.369], [8.583, 8.079, 13.042], [6.92, 10.474, 6.381], [6.196, 9.313, 12.74], [5.449, 0.636, 6.715], [6.545, 5.991, 6.654], [10.302, 3.588, 17.51], [3.738, 6.014, 6.377], [5.057, 3.62, 8.129], [6.675, 4.289, 10.403], [7.717, 6.801, 5.898], [5.443, 2.107, 6.035], [2.614, 6.814, 5.544], [1.752, 9.341, 6.01], [2.04, 7.151, 10.226], [5.653, 4.68, 9.192], [9.348, 0.839, 7.353], [1.266, 7.563, 7.737], [8.23, 9.825, 11.225], [9.539, 5.99, 7.342], [3.376, 6.123, 7.962], [4.356, 5.14, 10.051], [8.796, 6.914, 11.861], [9.103, 8.836, 6.483], [5.262, 10.237, 11.815], [0.157, 1.921, 9.479], [10.342, 3.314, 7.382], [10.42, 3.416, 11.702], [0.944, 3.016, 12.896], [9.23, 7.217, 6.298], [3.314, 1.619, 11.803], [7.838, 9.642, 12.857], [4.073, 2.98, 12.096], [9.305, 4.282, 9.478], [9.706, 2.952, 10.329], [4.172, 0.146, 9.34], [6.778, 4.653, 11.983], [10.391, 6.724, 11.663], [8.158, 7.422, 10.441], [1.491, 8.723, 12.265], [0.828, 7.937, 11.048], [7.96, 9.428, 8.578], [1.994, 4.19, 13.325], [8.349, 2.145, 10.602], [6.523, 4.466, 6.086], [3.907, 4.44, 5.949], [3.986, 0.092, 6.195], [8.666, 8.914, 9.971], [1.427, 7.761, 6.12], [8.323, 10.082, 7.151], [8.075, 5.565, 12.326], [7.067, 3.214, 12.69], [5.176, 6.732, 6.187], [1.083, 5.178, 8.773], [6.45, 5.825, 8.304], [5.37, 0.556, 8.334], [5.718, 9.694, 19.924], [0.286, 6.153, 19.514], [7.541, 4.378, 23.565], [7.329, 8.539, 19.644], [3.969, 1.102, 17.486], [9.347, 5.555, 21.7], [7.542, 8.158, 24.944], [0.546, 6.912, 23.363], [4.041, 4.383, 23.575], [5.792, 5.494, 23.848], [4.039, 8.161, 24.95], [7.246, 2.087, 15.744], [5.792, 0.25, 23.857], [0.541, 4.382, 23.574], [9.291, 1.612, 25.337], [3.85, 3.387, 20.026], [2.29, 1.617, 25.344], [4.041, 2.913, 24.968], [5.791, 1.614, 25.334], [0.542, 6.992, 21.343], [7.435, 7.194, 21.225], [8.806, 7.329, 16.752], [2.291, 9.31, 25.381], [2.291, 4.062, 25.388], [4.1, 0.708, 19.6], [8.972, 10.131, 16.956], [9.288, 4.058, 25.386], [0.544, 9.636, 23.564], [4.034, 1.664, 23.381], [5.712, 8.27, 21.506], [2.29, 6.867, 25.328], [5.482, 9.986, 17.743], [7.54, 1.66, 23.379], [5.64, 2.167, 17.848], [7.351, 0.633, 19.55], [4.332, 5.897, 19.72], [2.153, 8.161, 21.337], [5.714, 4.418, 20.038], [6.942, 5.047, 15.606], [4.029, 6.912, 23.364], [5.792, 3.408, 16.231], [0.543, 8.16, 24.949], [5.793, 9.306, 25.376], [2.291, 0.256, 23.862], [7.541, 9.632, 23.558], [9.345, 8.113, 21.26], [4.062, 8.532, 19.636], [4.039, 9.637, 23.565], [7.307, 6.018, 17.309], [0.541, 2.913, 24.969], [4.1, 1.844, 21.294], [9.292, 6.862, 25.316], [7.452, 1.735, 21.296], [9.291, 5.493, 23.848], [2.291, 5.5, 23.853], [4.011, 7.132, 21.234], [2.477, 0.701, 21.729], [5.794, 4.059, 25.387], [4.216, 2.058, 15.689], [0.221, 3.467, 19.1], [5.789, 6.865, 25.315], [0.543, 1.664, 23.382], [7.541, 2.911, 24.965], [6.029, 4.569, 17.986], [9.048, 0.537, 21.663], [9.29, 9.303, 25.374], [9.772, 2.238, 16.863], [9.223, 4.734, 19.871], [9.293, 0.25, 23.858], [2.244, 5.657, 21.573], [7.539, 6.906, 23.361], [9.308, 8.791, 15.496], [9.138, 4.771, 17.676], [2.537, 3.404, 15.449], [2.335, 4.84, 19.322], [1.925, 8.99, 14.251], [3.932, 0.291, 12.599], [5.925, 7.244, 16.681], [2.252, 2.164, 17.419], [2.44, 6.587, 17.877], [1.781, 1.718, 12.322], [5.808, 2.978, 21.495], [0.693, 0.476, 17.174], [0.581, 7.761, 15.286], [5.901, 5.719, 21.683], [3.966, 8.068, 17.302], [6.074, 1.082, 11.382], [5.496, 5.416, 12.648], [5.749, 0.452, 21.64], [0.434, 6.492, 17.096], [5.261, 6.421, 14.695], [4.192, 4.675, 15.507], [9.044, 9.772, 19.995], [9.051, 1.428, 14.858], [7.941, 9.828, 14.537], [0.231, 2.588, 14.266], [7.162, 0.715, 17.412], [3.592, 4.903, 11.89], [2.718, 9.967, 17.239], [7.574, 5.924, 19.563], [2.257, 9.886, 20.034], [0.352, 9.87, 19.032]]}, "run_times": ["melt and quench of 2 cells with the learned potential PET-MAD, 64 runs (174 atoms): 2,977 to 5,186 s each on 4 vCPUs (AMD EPYC, Intel Xeon).", "r²SCAN relaxation in VASP, 128 runs (174 atoms): 2,202 to 7,858 s each on 16 vCPUs (AMD EPYC, Intel Xeon).", "HSE06 single point in VASP, 4 runs (174 atoms): 1,638 to 2,605 s each on 16 vCPUs (AMD EPYC, Intel Xeon)."]}